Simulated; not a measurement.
{"reaction": "SeH(NCO) → Se + HNCO", "what": "Reductive elimination of H–NCO from hydrido(isocyanato)selenium, in the gas", "ligands": {"NCO": "isocyanato"}, "about": "Each species is calculated as one uncharged molecule in vacuum, in its lowest form found, whatever its form in a real solid, liquid or vapour. Molecules are chosen to fill series, and some have never been made.", "series": ["Reductive elimination of H–NCO from MH(NCO), in the gas", "Reductive elimination of H–X from SeHX, in the gas"], "method": {"program": "The DFT code, in Gaussian basis sets, with all electrons and scalar relativity (X2C).", "structures": "Shapes, conformers and spins were searched with the learned potential OrbMol-v2. The lowest few of each spin were then relaxed in PBE0-D3(BJ), which also gave the harmonic vibrations. That used x2c-TZVPPall on C and H, and the energies' basis on other atoms.", "energies": "Single points on those structures, each with a search for lower electronic states, in x2c-TZVPPall (quadruple zeta from K on) with added diffuse functions, and with no counterpoise correction. Open shells are unrestricted, and so is a singlet where that lowers it. Each species has the spin that is lowest in ωB97M-V, which is the main method. ωB97M(2) is a double hybrid.", "CCSD(T)": "On restricted Hartree–Fock orbitals, in x2c-TZVPPall, plus MP2's change on going to x2c-QZVPPall with added diffuse functions. Hf to Hg instead have cc-pwCVTZ-PP and cc-pwCVQZ-PP, with core potentials. The valence is correlated, with any shells just under it, and the rest is frozen. It isn't extrapolated to a complete basis.", "thermal_terms": "An ideal gas at 1 bar, of rigid rotors with PBE0-D3(BJ)'s unscaled harmonic vibrations. The entropy of modes under about 100 cm⁻¹ is damped by Grimme's formula. Only one conformer counts, so entropies and free energies of floppy molecules are rough. All the methods share these terms, and the spin–orbit shift.", "charges_and_bond_orders": "Intrinsic charges and spin populations come from the DFT code's own form of intrinsic atomic orbitals, and bond orders are Wiberg–Mayer indices in similar orbitals.", "spin_orbit_coupling": "Only degenerate radicals' first-order lowering is counted, from their PBE0 orbitals, or for a free atom from the DFT code's built-in PBE atom."}, "check_against_measurements": "This reaction counts as unchecked, as the check had too few cases like it. On 16 measured enthalpies of reductive elimination (of H2, CH4, SiH4 or a halogen, mostly from groups 13 and 14), ωB97M-V is off by a mean of 11 kJ/mol (3.7%), and passes the marks that were set beforehand.", "check_of_the_search": "Of 139 random reactions that were searched again, with 2.5 times the effort and other random starts, 0 of 263 species and 2 of 32 saddles came out over 4 kJ/mol lower. The largest fall in a barrier was 41 kJ/mol (13%). The reaction enthalpies moved by a mean of 0.1 kJ/mol (0.04%). That leaves out 1 whose repeat hadn't ended.", "products_less_reactants": {"enthalpy_at_298_K_kJ_per_mol": {"ωB97M-V": 89.7, "PBE0-D3(BJ)": 101.7, "r²SCAN-D4": 101.1, "ωB97M(2)": 98.7, "CCSD(T)": 89.4}, "agreement": "The 5 values agree on its sign. They span 12 kJ/mol, or 14% of ωB97M-V's.", "its_parts_kJ_per_mol": {"ωB97M-V electronic energy": 97.7, "spin–orbit shift": -12.1, "PBE0-D3(BJ) zero-point energy": 2.0, "heating to 298 K": 2.1}, "PBE0-D3(BJ)_entropy_at_298_K_J_per_mol_K": 111, "ωB97M-V_Gibbs_energy_at_1_bar_kJ_per_mol": {"298 K": 57, "500 K": 34, "700 K": 11}, "D3(BJ)_dispersion's_part_of_PBE0's_value_kJ_per_mol": 4.8}, "barrier": {"path": "One step, in the reactant's spin, in which a hydrogen moves from the centre to the ligand, which leaves. No other mechanism was searched, and one may be faster. No saddle in the product's spin was searched, nor the crossing to it, so the real rate may be higher or lower by powers of ten.", "search": "It's the lowest found in 16 tries with the learned potential OrbMol-v2, refined in PBE0-D3(BJ). It was followed downhill to both sides in PBE0-D3(BJ) too.", "check_against_measurements": "This reaction counts as unchecked, as the check had too few cases like it. A check on 9 measured activation energies (of β-hydride elimination from alkyls of B, Al and Ga, and of the decay of SiH4, Si2H6 and GeH4) missed its marks, as only 5 gave a saddle in PBE0. With ωB97M-V added for such saddles, 9 of the same cases give one, and ωB97M-V is off by a mean of 10 kJ/mol (6.3%), and most on Si2H6, whose saddle lies under its products. Its changes between like molecules are 83% off, and too few are clear for a verdict.", "notes": ["The saddle is a singlet, and leads to products of that spin or to their complex. Reaching the triplet product needs a change of spin, and a saddle in that spin may lie lower."], "from_the_separate_reactants_to_the_saddle_without_tunnelling": {"enthalpy_at_298_K_kJ_per_mol": {"ωB97M-V": 176.4, "PBE0-D3(BJ)": 171.9, "r²SCAN-D4": 166.9, "ωB97M(2)": 177.9, "CCSD(T)": 175.7}, "agreement": "The 5 values agree on its sign. They span 11 kJ/mol, or 6% of ωB97M-V's.", "its_parts_kJ_per_mol": {"ωB97M-V electronic energy": 185.0, "spin–orbit shift": 0.0, "PBE0-D3(BJ) zero-point energy": -7.6, "heating to 298 K": -0.9}, "PBE0-D3(BJ)_entropy_at_298_K_J_per_mol_K": 0, "ωB97M-V_Gibbs_energy_at_1_bar_kJ_per_mol": {"298 K": 176, "500 K": 177, "700 K": 177}, "D3(BJ)_dispersion's_part_of_PBE0's_value_kJ_per_mol": 0.0}, "saddle_in_PBE0-D3(BJ)": {"imaginary_wavenumber_cm⁻¹": 1307, "breaking": [{"bond": "Se–H", "length_Å": 1.649, "order": 0.5}, {"bond": "Se–N", "length_Å": 2.023, "order": 0.72}], "forming": [{"bond": "N–H", "length_Å": 1.27, "order": 0.39}], "moving_hydrogen's_intrinsic_charge_e": 0.3, "centre's_intrinsic_charge_e": -0.09, "atoms_Å": "Se 0.000 0.000 0.000; H 0.277 -1.622 0.115; O 2.483 -1.601 2.469; C 1.485 -1.491 1.900; N 0.380 -1.441 1.368"}}, "rates": {"method": "Transition-state theory for this one path, with no tunnelling or recrossing. It's capped where the step or its reverse would outrun the collisions of hard spheres 5 Å across. No saddle in the product's spin was searched, nor the crossing to it, so the real rate may be higher or lower by powers of ten. It's the forward rate alone, in the high-pressure limit, so a small molecule at a reactor's pressure can be far slower, and a surface far faster. The rates aren't checked against measurements, and an error of 10 kJ/mol changes one 8-fold at 300 °C. The methods share their entropies, whose error can be tenfold too, and isn't in the spread.", "200 °C": {"log10_of_the_rate_per_s": {"ωB97M-V": -6.5, "PBE0-D3(BJ)": -6.0, "r²SCAN-D4": -5.4, "ωB97M(2)": -6.7, "CCSD(T)": -6.4}, "spread_across_methods_in_powers_of_ten": 1.2, "in_ωB97M-V": {"set_by": "the saddle", "ΔH_kJ_per_mol": 176, "log10_of_the_prefactor_of_exp(−ΔH/RT)_per_s": 12.9}}, "300 °C": {"log10_of_the_rate_per_s": {"ωB97M-V": -3.0, "PBE0-D3(BJ)": -2.6, "r²SCAN-D4": -2.2, "ωB97M(2)": -3.2, "CCSD(T)": -3.0}, "spread_across_methods_in_powers_of_ten": 1.0, "in_ωB97M-V": {"set_by": "the saddle", "ΔH_kJ_per_mol": 175, "log10_of_the_prefactor_of_exp(−ΔH/RT)_per_s": 12.9}}, "400 °C": {"log10_of_the_rate_per_s": {"ωB97M-V": -0.6, "PBE0-D3(BJ)": -0.2, "r²SCAN-D4": 0.1, "ωB97M(2)": -0.7, "CCSD(T)": -0.5}, "spread_across_methods_in_powers_of_ten": 0.9, "in_ωB97M-V": {"set_by": "the saddle", "ΔH_kJ_per_mol": 175, "log10_of_the_prefactor_of_exp(−ΔH/RT)_per_s": 13.0}}}, "species": [{"species": "SeH(NCO)", "name": "hydrido(isocyanato)selenium", "formula": "CHNOSe", "spin": "singlet", "starts_relaxed": {"by the learned potential": 24, "by DFT, until clearly higher": 4}, "in_PBE0-D3(BJ)": {"bonds_to_the_centre": [{"ligand": "H", "count": 1, "distances_Å": {"Se–H": 1.466}, "bond_order": 0.97, "relaxed_force_constant_N_per_m": 346, "ligand's_intrinsic_charge_e": 0.1}, {"ligand": "NCO", "count": 1, "distances_Å": {"Se–N": 1.833}, "bond_order": 0.87, "relaxed_force_constant_N_per_m": 291, "ligand's_intrinsic_charge_e": -0.34}], "angles_degrees": {"H–Se–N": [92]}, "centre's_charge_e": {"intrinsic": 0.24, "Bader": 0.58}, "dipole_moment_D": 2.38, "highest_filled_level_eV": -6.94, "orbital_gap_eV": 5.14, "zero_point_energy_kJ_per_mol": 54.5, "entropy_at_298_K_J_per_mol_K": 304, "strongest_harmonic_infrared_bands_[cm⁻¹,km/mol]": [[519, 12], [589, 18], [689, 22], [2348, 1306], [2432, 6]], "atoms_Å": "Se 0.000 0.000 0.000; H -0.925 0.978 0.580; O 2.524 -1.806 2.274; C 1.673 -1.104 1.898; N 0.780 -0.341 1.623"}}, {"species": "Se", "name": "selenium atom", "formula": "Se", "spin": "triplet", "⟨S²⟩_in_ωB97M-V": 2.003, "spins_tried": ["singlet", "triplet"], "electronic_energies_of_other_low_spins_over_this_one_kJ_per_mol": {"broken-symmetry singlet (a mixture of spins, with ⟨S²⟩ = 1.01 in ωB97M-V)": {"ωB97M-V": 37.3, "PBE0-D3(BJ)": 37.9, "r²SCAN-D4": 34.9, "ωB97M(2)": 42.4}}, "in_PBE0-D3(BJ)": {"centre's_intrinsic_spin_population": 2.0, "dipole_moment_D": 0.0, "highest_filled_level_eV": -6.86, "orbital_gap_eV": 2.66, "zero_point_energy_kJ_per_mol": 0.0, "entropy_at_298_K_J_per_mol_K": 177, "atoms_Å": "Se 0.000 0.000 0.000"}}, {"species": "HNCO", "name": "isocyanic acid", "formula": "CHNO", "smiles": "N=C=O", "spin": "singlet"}], "run_times": ["search over shapes, conformers and spins, with the learned potential OrbMol-v2, 2 runs (4 to 5 atoms): 16 to 40 s each on 4 vCPUs (AMD EPYC, Intel Xeon).", "PBE0-D3(BJ) relaxations and vibrations, in the DFT code, 3 runs (1 to 5 atoms): 22 to 116 s each on 4 vCPUs (AMD EPYC).", "single points in four functionals, with PBE0's charges and bond orders, in the DFT code, 5 runs (1 to 5 atoms): 11 to 56 s each on 4 vCPUs (AMD EPYC).", "CCSD(T) in a triple-zeta basis, and MP2 in a quadruple-zeta one, in the DFT code, 2 runs (5 atoms): 21 to 24 s each on 8 vCPUs (AMD EPYC).", "CCSD(T) in a triple-zeta basis, and MP2 in a quadruple-zeta one, in the DFT code, 2 runs (1 to 4 atoms): 7 to 8 s each on 4 vCPUs (AMD EPYC).", "search for the saddle point, with the learned potential OrbMol-v2 (5 atoms): 72 s on 4 vCPUs (AMD EPYC).", "PBE0-D3(BJ) saddle search and vibrations, in the DFT code (5 atoms): 160 s on 4 vCPUs (AMD EPYC)."]}